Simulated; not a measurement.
{"material": "amorphous Zn₅₉In₂₃Si₁₈ oxide", "family": "amorphous oxide semiconductors", "design": {"base": "Zn", "second": "Si", "second_percent": 18, "third": "In", "third_percent": 23, "fourth": null, "fourth_percent": 0}, "nominal_atomic_percent": {"In": 10.02, "O": 56.43, "Si": 7.84, "Zn": 25.71}, "method": "One cell of this glass, which learned potentials quenched from the melt and DFT then relaxed. One cell's values scatter about the glass's. Springs kept the hot anions from pairing. So fast a quench leaves more disorder than a real glass has, and the composition may really crystallise or unmix. VASP then calculated the cells in r²SCAN+rVV10 at one k-point, without spin. A cell counts as relaxed if no force is over 0.15 eV/Å. A learned potential proposes how the ions follow a strain or a field, and directions in which it slides are pinned. That can leave one cell's modulus a fifth too high. The moduli are Voigt's averages, an upper bound. Neighbours are counted within 1.32 times the cation's usual distance to its three nearest anions, and their means are over the cations. The mean bond length averages each kind of bond's median. The formation energy is from the elements' crystals and molecules, whose runs had their own cutoff and k-meshes, with no correction. The electrons' responses are plain r²SCAN's. The spectrum is of independent electrons on a finer mesh, with the empty bands raised by HSE06's shift. Tauc's line is fitted where α is 30,000 to 200,000 per cm, and no gap is given where it ends well below the cells' lowest transitions. The index is at 633 nm, from ε∞ in a finite field, with that spectrum's dispersion.", "check_against_measurements": {"summary": "Against measurements on dense films and bulk glasses of oxides and oxynitrides, this method's mean error, and its root-mean-square error in a change, were: density 1% low and 5% (45 cases); Young's modulus 18% low and 21% (29 cases); index 1% high and 3% (34 cases); dielectric constant κ 3% low and 37% (76 cases); Tauc gap 13% low and 23% (31 cases, and 1 with no value). Over amorphous materials of all sorts, they were 1% high and 2% for 50 bond lengths, and 1% high and 13% for 53 coordination numbers. No formation energy or thermal conductivity was compared.", "properties": {"density": {"bar": "met", "least_change_taken_as_resolved": "12%"}, "Young's modulus": {"bar": "missed, with an error in a change of 21% (23% among films), against a bar of 11% and 64% for predicting no change", "least_change_taken_as_resolved": "26%"}, "refractive index": {"bar": "missed, with an error in a change of 4.1% among films, against a bar of 3.5% and 19% for predicting no change", "least_change_taken_as_resolved": "7%"}, "dielectric constant κ": {"bar": "missed, with an error in a change of 37% (45% among films), against a bar of 15% and 90% for predicting no change", "least_change_taken_as_resolved": "57%"}, "mean bond length": {"bar": "missed, with an error in a change of 2.7% among films, against a bar of 2% and 22% for predicting no change", "least_change_taken_as_resolved": "4%"}, "mean coordination number": {"bar": "missed, with an error in a change of 13% (15% among films), against a bar of 10% and 69% for predicting no change", "least_change_taken_as_resolved": "17%"}}}, "atoms_in_the_cell": {"In": 10, "O": 57, "Si": 8, "Zn": 26}, "density_g_per_cm3": 5.288, "youngs_modulus_gpa": 98.826, "mean_coordination": 4.5, "mean_bond_length_angstrom": 1.979, "formation_energy_ev_per_atom": -1.941, "bulk_modulus_gpa": 100.514, "shear_modulus_gpa": 36.982, "failures": [], "structure_from_the_learned_potential": {"cubic_cell_side_angstrom": 10.791, "positions_angstrom": {"In": [[3.96, 3.878, 10.451], [6.257, 1.755, 10.234], [8.44, 10.033, 7.593], [0.83, 0.963, 6.673], [7.864, 5.025, 8.56], [5.716, 8.719, 1.162], [2.684, 6.081, 7.838], [1.528, 5.673, 4.474], [2.482, 7.191, 0.314], [6.124, 2.859, 4.268]], "O": [[8.126, 1.555, 0.494], [5.971, 6.694, 1.938], [3.058, 6.996, 3.665], [7.451, 9.372, 2.221], [0.162, 0.97, 10.495], [9.334, 9.409, 9.583], [0.949, 5.648, 0.072], [1.39, 9.751, 5.852], [2.604, 0.358, 1.013], [2.872, 5.224, 6.011], [9.488, 3.886, 7.561], [8.628, 6.006, 3.997], [4.308, 1.911, 9.297], [5.656, 3.38, 0.764], [0.149, 5.596, 2.762], [6.672, 7.785, 5.12], [3.652, 8.471, 1.625], [2.008, 10.715, 8.521], [7.767, 1.921, 3.192], [7.304, 0.095, 5.836], [0.467, 7.274, 5.265], [2.55, 4.137, 3.373], [9.205, 7.389, 1.746], [10.499, 0.969, 4.873], [4.531, 1.743, 3.583], [4.189, 9.476, 4.064], [5.736, 8.706, 9.958], [3.458, 7.415, 9.262], [9.414, 8.953, 3.963], [3.348, 5.409, 1.036], [9.433, 6.014, 9.682], [3.687, 4.431, 8.522], [0.065, 4.517, 5.588], [7.983, 6.089, 6.68], [7.052, 8.43, 7.612], [9.946, 9.988, 1.665], [1.551, 7.888, 7.637], [7.363, 3.017, 8.794], [7.774, 2.945, 5.62], [5.141, 2.966, 6.308], [6.876, 0.503, 8.535], [2.762, 1.467, 5.885], [0.057, 2.841, 1.675], [2.062, 2.901, 10.788], [0.934, 8.554, 10.733], [1.229, 2.859, 7.479], [5.409, 6.424, 7.159], [9.879, 8.696, 6.766], [1.67, 9.267, 3.103], [10.403, 3.505, 9.987], [5.598, 0.177, 1.007], [8.518, 4.79, 1.68], [4.477, 9.646, 6.923], [0.709, 5.248, 8.242], [5.522, 4.898, 4.147], [9.902, 0.727, 7.882], [6.46, 5.644, 9.874]], "Si": [[0.257, 4.072, 7.127], [10.77, 5.1, 9.737], [8.999, 8.919, 2.422], [0.649, 8.392, 6.409], [6.741, 7.189, 6.643], [0.525, 2.456, 0.179], [3.132, 8.549, 3.198], [9.385, 5.884, 2.517]], "Zn": [[5.904, 9.627, 5.363], [9.235, 7.491, 5.241], [9.903, 7.77, 10.468], [3.542, 2.687, 7.514], [3.354, 10.486, 5.541], [2.832, 0.922, 10.021], [8.899, 2.844, 1.838], [1.468, 4.404, 1.736], [9.151, 2.259, 8.697], [2.977, 2.625, 4.394], [3.036, 9.103, 8.18], [0.254, 10.11, 4.126], [9.169, 0.066, 0.05], [0.386, 10.063, 9.278], [4.146, 5.49, 2.812], [1.158, 9.983, 1.309], [5.367, 6.988, 9.212], [5.671, 9.822, 8.447], [6.669, 2.004, 7.137], [6.638, 5.11, 0.916], [7.132, 0.568, 2.058], [8.639, 1.256, 4.904], [4.778, 4.89, 6.048], [8.834, 4.522, 5.529], [4.07, 0.815, 2.037], [6.647, 6.466, 3.695]]}}, "structure_relaxed_by_dft": {"cubic_cell_side_angstrom": 10.776, "positions_angstrom": {"In": [[3.965, 3.881, 10.429], [6.25, 1.754, 10.221], [8.424, 10.018, 7.6], [0.832, 0.95, 6.684], [7.844, 5.017, 8.531], [5.705, 8.724, 1.167], [2.685, 6.073, 7.824], [1.524, 5.659, 4.459], [2.476, 7.186, 0.31], [6.117, 2.839, 4.273]], "O": [[8.115, 1.56, 0.488], [5.971, 6.701, 1.923], [3.061, 6.985, 3.661], [7.435, 9.373, 2.233], [0.171, 0.96, 10.48], [9.304, 9.392, 9.581], [0.946, 5.653, 0.065], [1.39, 9.729, 5.849], [2.594, 0.367, 1.009], [2.859, 5.208, 5.999], [9.469, 3.879, 7.557], [8.62, 5.984, 3.976], [4.309, 1.899, 9.279], [5.644, 3.372, 0.773], [0.169, 5.599, 2.738], [6.661, 7.78, 5.097], [3.645, 8.463, 1.613], [1.998, 10.701, 8.499], [7.759, 1.93, 3.194], [7.278, 0.113, 5.828], [0.458, 7.245, 5.274], [2.559, 4.132, 3.363], [9.195, 7.392, 1.745], [10.5, 0.979, 4.874], [4.525, 1.728, 3.593], [4.201, 9.472, 4.043], [5.72, 8.719, 9.947], [3.462, 7.406, 9.249], [9.399, 8.929, 3.981], [3.356, 5.41, 1.021], [9.409, 6.006, 9.655], [3.67, 4.418, 8.504], [0.067, 4.489, 5.567], [7.984, 6.099, 6.649], [7.036, 8.421, 7.6], [9.934, 9.992, 1.688], [1.539, 7.871, 7.646], [7.337, 3.016, 8.787], [7.765, 2.944, 5.621], [5.129, 2.946, 6.289], [6.879, 0.496, 8.536], [2.751, 1.461, 5.881], [0.059, 2.823, 1.692], [2.067, 2.914, 0.023], [0.924, 8.544, 10.717], [1.225, 2.845, 7.482], [5.401, 6.405, 7.137], [9.861, 8.693, 6.77], [1.67, 9.258, 3.105], [10.389, 3.495, 9.985], [5.584, 0.188, 1.0], [8.52, 4.791, 1.648], [4.464, 9.618, 6.902], [0.709, 5.236, 8.223], [5.527, 4.88, 4.127], [9.876, 0.733, 7.868], [6.438, 5.623, 9.85]], "Si": [[0.252, 4.056, 7.114], [10.749, 5.093, 9.716], [8.982, 8.915, 2.437], [0.643, 8.373, 6.41], [6.725, 7.185, 6.622], [0.531, 2.447, 0.192], [3.133, 8.536, 3.188], [9.384, 5.881, 2.497]], "Zn": [[5.898, 9.626, 5.322], [9.202, 7.462, 5.257], [9.876, 7.747, 10.453], [3.53, 2.672, 7.499], [3.343, 10.467, 5.528], [2.837, 0.906, 9.999], [8.889, 2.844, 1.834], [1.495, 4.388, 1.714], [9.131, 2.257, 8.707], [2.978, 2.632, 4.404], [3.034, 9.083, 8.176], [0.254, 10.097, 4.127], [9.154, 0.068, 0.056], [0.39, 10.024, 9.28], [4.153, 5.468, 2.797], [1.15, 9.98, 1.313], [5.377, 6.998, 9.205], [5.641, 9.823, 8.428], [6.658, 1.986, 7.125], [6.629, 5.104, 0.915], [7.115, 0.581, 2.064], [8.641, 1.26, 4.906], [4.769, 4.872, 6.031], [8.824, 4.511, 5.488], [4.055, 0.821, 2.043], [6.64, 6.451, 3.679]]}}, "run_times": ["melt and quench on the learned potential PET-MAD-S 1.6 (with VASP's single points, to correct its pressure), 6 runs (101 atoms): 3,022 to 7,233 s each on 16 vCPUs (AMD EPYC, Intel Xeon).", "r²SCAN+rVV10 relaxation in VASP, 6 runs (101 atoms): 592 to 5,681 s each on 16 vCPUs (AMD EPYC, Intel Xeon).", "r²SCAN response to a field in VASP, 4 runs (101 atoms): 1,991 to 3,301 s each on 16 vCPUs (AMD EPYC).", "r²SCAN+rVV10 force constants in VASP, 4 runs (101 atoms): 1,629 to 2,398 s each on 16 vCPUs (AMD EPYC, Intel Xeon).", "r²SCAN+rVV10 elastic constants in VASP, 6 runs (101 atoms): 2,196 to 3,636 s each on 16 vCPUs (AMD EPYC, Intel Xeon).", "HSE06 levels in VASP, 4 runs (101 atoms): 230 to 367 s each on 16 vCPUs (Intel Xeon).", "r²SCAN optical spectrum in VASP, 4 runs (101 atoms): 1,594 to 2,278 s each on 16 vCPUs (AMD EPYC, Intel Xeon)."]}